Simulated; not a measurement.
{"formula": "Sr6Ag2NS", "space_group": "P2_1/c", "property": "band gap", "method": {"name": "HSE06, without phonons or spin–orbit coupling", "program": "dft", "known_error": "In our tests HSE06 left no gap in two magnets that are measured to have one of about 1 eV or more."}, "notes": ["The calculation keeps the crystal's symmetry, so it could miss a gap that needs orbitals or charges to order, or atoms to pair."], "caution": "Some of these results are doubtful; see the notes after them.", "values": {"band_gap_eV": 0.0}, "structure": {"cell": {"a": 7.437, "b": 7.812, "c": 12.999, "beta": 124.49}, "sites": [["Sr", "4e", 0.1443, 0.0205, 0.2342], ["Sr", "4e", 0.2267, 0.7165, 0.0458], ["Sr", "4e", 0.3314, 0.1854, 0.0448], ["Ag", "4e", 0.2742, 0.0664, 0.7495], ["N", "2a", 0, 0, 0], ["S", "2d", 0.5, 0, 0.5]], "relaxed_in": "r²SCAN+rVV10", "starting_structure": "a calculated one from the Alexandria database"}, "ground_state": {"method": "r²SCAN+rVV10", "program": "dft", "energy_above_hull_meV_per_atom": 88, "band_gap_eV": 0.0, "magnetic_order": "ferromagnetic", "kind_of_order_is_decided_in_this_method": false}, "notes_on_the_results": {"notes": ["Neither spin has a gap at the Fermi level in HSE06.", "HSE06's run for the gap ends with other moments than the ground state's: the net moment per formula unit goes from 0.91 to 0.57 μB.", "The remaining notes are on the crystal's structure and ground state.", "The magnetic order is undecided, since a rougher run with opposed spins, which are slight within the atomic spheres, ended near or below parallel spins and wasn't followed up. DFT often gives a metal weak moments that the real one lacks, so this one's may not be real."]}, "run_times": {"this_property": ["HSE06 single point with band energies (20 atoms, 30 k-points, bands at 15 k-points, spin-polarised): 3.4 min on 32 vCPUs (Intel Xeon).", "PBEsol+U single point (20 atoms, 4 k-points, spin-polarised): 15 s on 4 vCPUs (AMD EPYC).", "HSE06 single point (20 atoms, 30 k-points, spin-polarised): 88 s on 32 vCPUs (Intel Xeon).", "Together these used 2.6 vCPU-hours."]}}